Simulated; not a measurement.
{"material": "TiZn₂ on H-terminated diamond(001)", "family": "contacts to diamond", "design": {"semiconductor": "diamond", "face": "(001)", "contact": "TiZn2", "termination": "H"}, "name": "TiZn₂ on H-terminated diamond(001)", "semiconductor": "diamond", "semiconductor_face": "(001)", "contact": "TiZn2", "contact_structure": "relaxed from COD 1527930", "contact_space_group": "P6_3/mmc", "spin": "none, so any magnetic order is left out", "terminating_element": "H", "segregated_element": null, "method": "Periodic cells of alternating semiconductor and contact, each with two interfaces and its own orientation of the contact, which takes the strain. The learned potential PET-MAD chose each cell's endings and arrangement. Our DFT code then relaxed all but the semiconductor's middle in r²SCAN (PAW, 480 eV). A barrier joins r²SCAN's Fermi level to the bulk's HSE06 band edges through the electrostatic potential in that middle, with spin–orbit coupling in the valence edge. It and the interface energy are means of the cell's two interfaces. The interface energy is against the bulk semiconductor and the strained contact, whose strain energy is the learned potential's, at the chemical potentials given, which are in the middle of any range that is left free, and against the pure element for any added atoms. That with no reservoir has each cell at the potentials that favour it least, of those that the two crystals allow. A relaxation has settled once its forces are under 0.12 eV/Å and the next step promises under 0.03 eV, or once they are under 0.35 eV/Å and two steps have gained under 0.03 eV.", "check_against_measurements": {"summary": "This method failed its comparison with measurements on such contacts. Against published hole barriers of 38 contacts on bare or terminated diamond, it was 0.62 eV off (root mean square), and 0.31 eV too high on average. The difference between two contacts or terminations was 0.66 eV off, which ties with the 0.67 eV of predicting none. Compounds and interface energies are unchecked. That comparison came before terminated faces were made to keep their order, and a rerun of most of those cases was no better. The calculated gap is 5.30 eV, against a measured 5.47 (as quoted by Baumann and Nemanich, Journal of Applied Physics 83, 2072, 1998). So these values are this method's, and aren't known to be a real contact's.", "properties": {}}, "notes": ["with one cell, the barrier is that of the arrangement found, and another search could give a different one", "every interface is clean and at 0 K; the search lets the outer 3 to 4 Å of each crystal mix, which for a reactive metal can take up most or all of the contact, as that may be only 11 Å thick", "the search is short and can miss the lowest arrangement, and the barriers have no image lowering or band bending", "the k-mesh is shifted to leave out the zone's centre, so states at a band's very edge aren't sampled; a negative barrier means that the Fermi level lies in the band, and its size is rough", "VASP supplied the band edges' small steps from the k-mesh to the true extrema, and the spin–orbit shift", "each face has one terminating atom for each of its outer atoms, and the search favoured arrangements that keep that layer on it under the contact"], "caution": "Some of these results are doubtful; see the notes after them.", "electron_barrier_eV": 4.94, "hole_barrier_eV": 0.36, "hse06_band_gap_eV": 5.3, "interface_energy_J_per_m2": 1.71, "interface_energy_with_no_reservoir_J_per_m2": 1.92, "values_are": "means over the cells", "cells_without_a_result": 0, "barrier_standard_error_eV": 0.14, "barrier_standard_error_is": "from the 0.14 eV by which such a contact's cells usually scatter", "chemical_potentials_against_the_elements_eV": {"C": 0.0, "Ti": -0.33, "Zn": -0.17}, "cells": [{"contact_face": "(10-10)", "contact_strains_percent": [0.5, -6.6], "area_angstrom2": 38.0, "formula": "C120H12Ti12Zn30", "electron_barrier_eV": 4.94, "hole_barrier_eV": 0.36, "interface_energy_J_per_m2": 1.71, "k_mesh": [6, 4, 1], "largest_force_eV_per_angstrom": 0.347, "relaxation_settled": true, "thickest_mixed_layer_angstrom": 0.0, "contact_atoms": 42, "contact_atoms_over_3.6_angstrom_from_the_semiconductors": 38, "structure_from_the_learned_potential": {"lattice_angstrom": [[5.035, 0.0, 0.0], [0.0, 7.553, 0.0], [-1.22, 3.758, 38.392]], "species": ["Zn", "Ti", "Ti", "Zn", "Zn", "Zn", "Zn", "Zn", "Zn", "H", "H", "H", "H", "H", "H", "C", "C", "C", "C", "C", "C", "C", "C", "C", "C", "C", "C", "C", "C", "C", "C", "C", "C", "C", "C", "C", "C", "C", "C", "C", "C", "C", "C", "C", "C", "C", "C", "C", "C", "C", "C", "C", "C", "C", "C", "C", "C", "C", "C", "C", "C", "C", "C", "C", "C", "C", "C", "C", "C", "C", "C", "C", "C", "C", "C", "C", "C", "C", "C", "C", "C", "C", "C", "C", "C", "C", "C", "C", "C", "C", "C", "C", "C", "C", "C", "C", "C", "C", "C", "C", "C", "C", "C", "C", "C", "C", "C", "C", "C", "C", "C", "C", "C", "C", "C", "C", "C", "C", "C", "C", "C", "C", "C", "C", "C", "C", "C", "C", "C", "C", "C", "C", "C", "C", "C", "H", "H", "H", "H", "H", "H", "Zn", "Zn", "Zn", "Zn", "Zn", "Zn", "Ti", "Ti", "Zn", "Zn", "Ti", "Ti", "Zn", "Zn", "Zn", "Zn", "Zn", "Zn", "Ti", "Ti", "Zn", "Zn", "Ti", "Ti", "Zn", "Zn", "Zn", "Zn", "Zn", "Zn", "Ti", "Ti", "Zn"], "cartesian_positions_angstrom": [[1.234, 0.015, -12.81], [3.752, 6.178, -12.628], [3.751, 1.402, -12.626], [4.974, 3.789, -11.974], [2.53, 3.789, -11.975], [1.233, 5.655, -11.256], [1.236, 1.924, -11.254], [4.976, 0.014, -10.509], [2.528, 0.01, -10.508], [5.015, 2.52, -8.056], [2.541, 5.032, -8.055], [2.542, 2.519, -8.062], [5.023, 5.043, -8.056], [2.536, -0.007, -8.052], [5.017, 0.0, -8.052], [4.589, 2.519, -7.05], [4.59, 5.036, -7.054], [2.968, 2.519, -7.055], [2.973, 5.036, -7.05], [4.585, -0.002, -7.045], [2.971, -0.001, -7.046], [4.942, 6.293, -6.238], [4.945, 1.26, -6.238], [2.614, 6.293, -6.241], [4.943, 3.778, -6.24], [2.611, 3.778, -6.241], [2.61, 1.26, -6.238], [1.26, 3.777, -5.427], [1.261, 6.294, -5.424], [1.26, 1.258, -5.426], [3.777, 3.779, -5.255], [3.777, 6.294, -5.252], [3.777, 1.262, -5.254], [1.261, 2.518, -4.498], [1.259, 7.555, -4.495], [1.256, 5.034, -4.494], [3.777, 2.52, -4.404], [3.777, 7.553, -4.404], [3.776, 5.038, -4.406], [2.518, 0.0, -3.561], [2.518, 2.518, -3.561], [2.518, 5.036, -3.561], [0.0, 0.0, -3.561], [0.0, 2.518, -3.561], [0.0, 5.036, -3.561], [2.518, 1.259, -2.67], [2.518, 3.777, -2.67], [2.518, 6.294, -2.67], [0.0, 1.259, -2.67], [0.0, 3.777, -2.67], [5.036, 6.294, -2.67], [3.777, 6.294, -1.78], [3.777, 1.259, -1.78], [3.777, 3.777, -1.78], [1.259, 6.294, -1.78], [1.259, 1.259, -1.78], [1.259, 3.777, -1.78], [3.777, 7.553, -0.89], [3.777, 2.518, -0.89], [3.777, 5.036, -0.89], [1.259, 7.553, -0.89], [1.259, 2.518, -0.89], [1.259, 5.036, -0.89], [0.0, 5.036, 0.0], [0.0, 0.0, 0.0], [0.0, 2.518, 0.0], [2.518, 5.036, 0.0], [2.518, 0.0, 0.0], [2.518, 2.518, 0.0], [0.0, 6.294, 0.89], [0.0, 1.259, 0.89], [0.0, 3.777, 0.89], [2.518, 6.294, 0.89], [2.518, 1.259, 0.89], [2.518, 3.777, 0.89], [1.259, 3.777, 1.78], [1.259, 6.294, 1.78], [1.259, 1.259, 1.78], [3.777, 3.777, 1.78], [3.777, 6.294, 1.78], [3.777, 1.259, 1.78], [1.259, 5.036, 2.67], [1.259, 7.553, 2.67], [1.259, 2.518, 2.67], [3.777, 5.036, 2.67], [3.777, 7.553, 2.67], [3.777, 2.518, 2.67], [2.518, 2.518, 3.561], [2.518, 5.036, 3.561], [2.518, 0.0, 3.561], [5.036, 2.518, 3.561], [5.036, 5.036, 3.561], [5.036, 0.0, 3.561], [2.519, 6.295, 4.441], [2.518, 3.776, 4.442], [2.52, 1.258, 4.442], [0.001, 3.778, 4.455], [0.002, 1.26, 4.454], [0.002, 6.293, 4.454], [1.275, 3.776, 5.34], [3.762, 3.777, 5.338], [1.276, 6.296, 5.338], [3.762, 6.295, 5.338], [1.275, 1.258, 5.338], [3.763, 1.258, 5.339], [1.275, 5.037, 6.227], [3.762, 5.035, 6.226], [3.763, 2.518, 6.226], [1.276, 2.516, 6.225], [3.762, 7.553, 6.228], [1.276, -0.0, 6.229], [0.0, 5.034, 7.062], [0.002, 2.518, 7.062], [0.001, 0.001, 7.062], [2.519, 5.031, 7.168], [2.519, 7.555, 7.17], [2.518, 2.519, 7.167], [0.001, 3.776, 7.916], [0.005, 1.261, 7.916], [0.0, 6.294, 7.914], [2.518, 6.292, 8.092], [2.521, 1.263, 8.097], [2.52, 3.775, 8.098], [1.165, 6.298, 8.903], [3.871, 6.294, 8.904], [3.876, 1.255, 8.906], [3.874, 3.782, 8.908], [1.164, 3.777, 8.908], [1.166, 1.256, 8.908], [0.805, 7.552, 9.712], [4.231, 7.55, 9.712], [0.805, 5.039, 9.714], [4.231, 2.519, 9.708], [4.223, 5.039, 9.72], [0.812, 2.516, 9.716], [1.242, 7.553, 10.719], [3.79, 0.003, 10.718], [1.231, 5.042, 10.719], [3.8, 2.52, 10.711], [3.793, 5.042, 10.723], [1.244, 2.522, 10.719], [3.822, 0.001, 13.193], [1.236, -0.002, 13.198], [2.526, 1.913, 13.934], [2.532, 5.643, 13.944], [3.826, 3.773, 14.66], [1.234, 3.777, 14.66], [5.045, 6.163, 15.319], [5.046, 1.387, 15.318], [2.53, 0.003, 15.494], [5.046, 3.775, 16.774], [2.529, 2.383, 16.851], [2.529, 5.169, 16.847], [3.746, 0.0, 17.572], [1.317, -0.0, 17.573], [5.05, 5.659, 18.322], [5.05, 1.893, 18.325], [3.737, 3.776, 19.097], [1.326, 3.777, 19.098], [2.532, 1.388, 19.802], [2.532, 6.163, 19.803], [5.049, -0.002, 19.87], [2.531, 3.775, 21.209], [5.049, 2.386, 21.274], [5.049, 5.163, 21.276], [1.222, -0.001, 21.979], [3.844, -0.002, 21.98], [2.535, 5.668, 22.753], [2.534, 1.881, 22.754], [1.229, 3.775, 23.503], [3.838, 3.775, 23.503], [5.051, 1.391, 24.23], [5.052, 6.157, 24.233], [2.534, -0.004, 24.305]]}, "structure_relaxed_in_r2scan": {"lattice_angstrom": [[5.035, 0.0, 0.0], [0.0, 7.553, 0.0], [-1.221, 3.762, 38.425]], "species": ["Zn", "Ti", "Ti", "Zn", "Zn", "Zn", "Zn", "Zn", "Zn", "H", "H", "H", "H", "H", "H", "C", "C", "C", "C", "C", "C", "C", "C", "C", "C", "C", "C", "C", "C", "C", "C", "C", "C", "C", "C", "C", "C", "C", "C", "C", "C", "C", "C", "C", "C", "C", "C", "C", "C", "C", "C", "C", "C", "C", "C", "C", "C", "C", "C", "C", "C", "C", "C", "C", "C", "C", "C", "C", "C", "C", "C", "C", "C", "C", "C", "C", "C", "C", "C", "C", "C", "C", "C", "C", "C", "C", "C", "C", "C", "C", "C", "C", "C", "C", "C", "C", "C", "C", "C", "C", "C", "C", "C", "C", "C", "C", "C", "C", "C", "C", "C", "C", "C", "C", "C", "C", "C", "C", "C", "C", "C", "C", "C", "C", "C", "C", "C", "C", "C", "C", "C", "C", "C", "C", "C", "H", "H", "H", "H", "H", "H", "Zn", "Zn", "Zn", "Zn", "Zn", "Zn", "Ti", "Ti", "Zn", "Zn", "Ti", "Ti", "Zn", "Zn", "Zn", "Zn", "Zn", "Zn", "Ti", "Ti", "Zn", "Zn", "Ti", "Ti", "Zn", "Zn", "Zn", "Zn", "Zn", "Zn", "Ti", "Ti", "Zn"], "cartesian_positions_angstrom": [[1.234, 0.013, -12.843], [3.752, 6.185, -12.668], [3.752, 1.394, -12.667], [4.954, 3.789, -11.999], [2.55, 3.789, -12.0], [1.235, 5.652, -11.32], [1.235, 1.926, -11.32], [4.967, 0.013, -10.522], [2.538, 0.012, -10.522], [5.014, 2.515, -8.063], [2.539, 5.04, -8.065], [2.54, 2.516, -8.058], [5.004, 5.036, -8.06], [2.537, -0.0, -8.051], [5.024, -0.005, -8.058], [4.591, 2.515, -7.055], [4.584, 5.034, -7.05], [2.965, 2.517, -7.05], [2.958, 5.034, -7.054], [4.592, 0.002, -7.047], [2.968, -0.001, -7.04], [4.948, 6.294, -6.245], [4.95, 1.26, -6.242], [2.605, 6.292, -6.239], [4.947, 3.774, -6.244], [2.604, 3.776, -6.242], [2.607, 1.261, -6.241], [1.257, 3.778, -5.433], [1.258, 6.294, -5.431], [1.26, 1.259, -5.429], [3.777, 3.776, -5.253], [3.779, 6.294, -5.251], [3.779, 1.257, -5.249], [1.258, 2.518, -4.503], [1.259, 7.554, -4.502], [1.26, 5.034, -4.503], [3.776, 2.518, -4.404], [3.776, 7.553, -4.402], [3.777, 5.034, -4.401], [2.518, 0.0, -3.561], [2.518, 2.518, -3.561], [2.518, 5.036, -3.561], [0.0, 0.0, -3.561], [0.0, 2.518, -3.561], [0.0, 5.036, -3.561], [2.518, 1.259, -2.67], [2.518, 3.777, -2.67], [2.518, 6.294, -2.67], [0.0, 1.259, -2.67], [0.0, 3.777, -2.67], [5.036, 6.294, -2.67], [3.777, 6.294, -1.78], [3.777, 1.259, -1.78], [3.777, 3.777, -1.78], [1.259, 6.294, -1.78], [1.259, 1.259, -1.78], [1.259, 3.777, -1.78], [3.777, 7.553, -0.89], [3.777, 2.518, -0.89], [3.777, 5.036, -0.89], [1.259, 7.553, -0.89], [1.259, 2.518, -0.89], [1.259, 5.036, -0.89], [0.0, 5.036, 0.0], [0.0, 0.0, 0.0], [0.0, 2.518, 0.0], [2.518, 5.036, 0.0], [2.518, 0.0, 0.0], [2.518, 2.518, 0.0], [0.0, 6.294, 0.89], [0.0, 1.259, 0.89], [0.0, 3.777, 0.89], [2.518, 6.294, 0.89], [2.518, 1.259, 0.89], [2.518, 3.777, 0.89], [1.259, 3.777, 1.78], [1.259, 6.294, 1.78], [1.259, 1.259, 1.78], [3.777, 3.777, 1.78], [3.777, 6.294, 1.78], [3.777, 1.259, 1.78], [1.259, 5.036, 2.67], [1.259, 7.553, 2.67], [1.259, 2.518, 2.67], [3.777, 5.036, 2.67], [3.777, 7.553, 2.67], [3.777, 2.518, 2.67], [2.518, 2.518, 3.561], [2.518, 5.036, 3.561], [2.518, 0.0, 3.561], [5.036, 2.518, 3.561], [5.036, 5.036, 3.561], [5.036, 0.0, 3.561], [2.514, 6.294, 4.446], [2.513, 3.777, 4.446], [2.513, 1.259, 4.446], [-0.0, 3.776, 4.455], [-0.001, 1.259, 4.455], [-0.004, 6.295, 4.455], [1.271, 3.777, 5.345], [3.76, 3.776, 5.339], [1.27, 6.294, 5.342], [3.759, 6.294, 5.341], [1.271, 1.257, 5.344], [3.76, 1.259, 5.34], [1.27, 5.037, 6.233], [3.76, 5.034, 6.229], [3.761, 2.519, 6.229], [1.27, 2.517, 6.232], [3.76, 7.554, 6.228], [1.271, -0.002, 6.232], [-0.003, 5.035, 7.068], [-0.003, 2.519, 7.067], [-0.003, 0.001, 7.066], [2.517, 5.034, 7.178], [2.518, 7.552, 7.178], [2.518, 2.519, 7.177], [-0.004, 3.777, 7.921], [-0.004, 1.259, 7.918], [0.002, 6.295, 7.916], [2.515, 6.293, 8.104], [2.514, 1.26, 8.103], [2.513, 3.776, 8.107], [1.171, 6.291, 8.914], [3.863, 6.296, 8.909], [3.86, 1.262, 8.913], [3.86, 3.776, 8.915], [1.167, 3.777, 8.917], [1.169, 1.259, 8.911], [0.807, 7.553, 9.712], [4.224, 7.555, 9.71], [0.814, 5.036, 9.727], [4.216, 2.518, 9.726], [4.229, 5.037, 9.715], [0.801, 2.516, 9.718], [1.241, 7.553, 10.722], [3.791, 0.002, 10.721], [1.242, 5.038, 10.734], [3.79, 2.513, 10.734], [3.803, 5.039, 10.723], [1.228, 2.512, 10.725], [3.834, -0.001, 13.182], [1.227, -0.001, 13.182], [2.53, 1.912, 13.979], [2.531, 5.638, 13.978], [3.846, 3.775, 14.658], [1.214, 3.775, 14.657], [5.048, 6.171, 15.326], [5.048, 1.38, 15.326], [2.531, -0.001, 15.501], [5.049, 3.775, 16.786], [2.531, 2.412, 16.802], [2.531, 5.139, 16.801], [3.748, -0.002, 17.573], [1.314, -0.002, 17.573], [5.049, 5.656, 18.324], [5.049, 1.894, 18.324], [3.738, 3.775, 19.098], [1.324, 3.775, 19.099], [2.531, 1.358, 19.811], [2.531, 6.192, 19.811], [5.049, -0.002, 19.861], [2.531, 3.775, 21.219], [5.049, 2.415, 21.269], [5.049, 5.135, 21.27], [1.221, -0.002, 21.982], [3.842, -0.002, 21.982], [2.531, 5.67, 22.757], [2.531, 1.88, 22.757], [1.23, 3.775, 23.508], [3.832, 3.775, 23.508], [5.049, 1.362, 24.279], [5.049, 6.188, 24.28], [2.532, -0.002, 24.295]]}}], "notes_on_the_results": {"notes": ["at hole barriers under 0.59 eV the Fermi level is inside r²SCAN's own valence band, whose holes may hold the barrier up", "the search could add or remove atoms at the chemical potentials given, as if from a reservoir, and the interface energy includes what that gained; had the two crystals been their only source, with pure elements left over, the same cells would give 1.92 J/m², or less if those elements reacted in turn"]}, "run_times": ["structure search with the learned potential PET-MAD (174 atoms): 1,431 s on 16 vCPUs (AMD EPYC).", "r²SCAN relaxation in our DFT code (174 atoms): 249 s on 16 vCPUs (AMD EPYC).", "r²SCAN single point in our DFT code (174 atoms): 765 s on 16 vCPUs (Intel Xeon)."]}